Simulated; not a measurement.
{"formula": "AuAlS2", "space_group": "P6_3/mmc", "property": "band gap", "method": {"name": "HSE06, without phonons or spin–orbit coupling, but for the values that name the coupling", "program": "dft", "known_error": "In our tests on 150 semiconductors to which it gave 1 to 4 eV, HSE06 missed the measured gap by 0.3 eV on average, and was up to about 1 eV too narrow in ionic ones."}, "notes": ["HSE06's band edges were sought on its k-mesh, at points where the ground state's bands lie at or near their edges, and where its own levels pointed to a narrower gap. So a place that symmetry doesn't fix is usually taken from those bands, and is only rough.", "The change that spin–orbit coupling makes to the gap is from HSE06 made self-consistent with it.", "In our tests on 16 gaps under 4 eV, HSE06 with the coupling was 0.2 eV narrower than measured on average, and it can be 1 eV narrower in an ionic crystal.", "Coordinates of k are in the reciprocal axes of the conventional cell."], "structure": {"cell": {"a": 3.541, "c": 14.285}, "sites": [["Au", "2c", "1/3", "2/3", 0.25], ["Al", "2a", 0, 0, 0], ["S", "4f", "1/3", "2/3", 0.089]], "relaxed_in": "r²SCAN", "starting_structure": "a calculated one, made by putting other elements into a structure from the Materials Project or the Crystallography Open Database and relaxing it with the learned potential PET-OMat"}, "values": {"band_gap_eV": 2.44, "gap_type": "indirect", "valence_top_at": "near k = (0.17, 0, 0)", "conduction_bottom_at": "M", "least_direct_gap_eV": 2.72, "least_direct_gap_at": "M", "band_gap_with_spin_orbit_eV": 2.37, "least_direct_gap_with_spin_orbit_eV": 2.54}, "ground_state": {"method": "r²SCAN", "program": "dft", "energy_above_hull_meV_per_atom": 0, "band_gap_eV": 1.97, "band_gap_with_spin_orbit_eV": 1.89, "magnetic_order": "none"}, "run_times": {"this_property": ["HSE06 single point with band energies, 2 runs (8 atoms): 12 s (50 k-points, bands at 2 k-points) and 24 s (98 k-points, bands at 6 k-points) on 16 vCPUs (AMD EPYC).", "HSE06+SOC single point with band energies (8 atoms, 50 k-points, bands at 2 k-points): 74 s on 16 vCPUs (AMD EPYC).", "Together these used 29 vCPU-minutes."]}}